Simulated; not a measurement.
{"formula": "ZrTiSe4", "space_group": "P2/m", "property": "vacancy", "of": {"defect": "Ti vacancy", "charge": 0}, "method": {"name": "r²SCAN+rVV10 supercell, relaxed in a fixed cell", "program": "dft", "known_error": "In 25 pure metals the vacancy's energy was 0.3 eV from the measured one on average and up to 1.1 eV off; no alloy or metallic compound was checked, and of magnetic compounds only two oxides, whose O vacancies were 0.3 and 0.9 eV too high."}, "notes": ["It is in a supercell of 48 atoms that repeats every 11.5 Å.", "In the compound the chemical potential of Ti is at most its element's, and wherever it is lower, the vacancy costs less by as much."], "caution": "Some of these results are doubtful; see the notes after them.", "structure": {"cell": {"a": 6.37, "b": 3.675, "c": 6.113, "beta": 90.06}, "sites": [["Zr", "1a", 0, 0, 0], ["Ti", "1e", 0.5, 0.5, 0], ["Se", "2m", 0.3456, 0, 0.248], ["Se", "2n", 0.1787, 0.5, 0.7436]], "relaxed_in": "r²SCAN+rVV10", "starting_structure": "a calculated one from the Materials Project"}, "values": {"formation_energy_with_its_atom_put_in_its_element_eV": 6.13, "the_same_with_no_atom_moved_eV": 7.09, "element_as": "ω-Ti (space group P6/mmm, lower in r²SCAN+rVV10 than its usual form)", "change_of_net_moment_muB": 0.0}, "ground_state": {"method": "r²SCAN+rVV10", "program": "dft", "energy_above_hull_meV_per_atom": 20, "magnetic_order": "none"}, "notes_on_the_results": {"notes": ["The energy with no atom moved is rough, since it adds the gain by relaxing as found on the relaxation's coarser k-points.", "Relaxing moves the nearest atoms: 6 Se by between 0.54 Å inwards and 0.32 Å outwards. The only distance that shortens by 0.4 Å or more, to under 3.6 Å, is Se–Se, from 3.62 to 2.39 Å.", "The defect shifts the Fermi level of so small a cell, so the energy can lie 0.5 eV above a lone defect's.", "The final run's finer k-points raised the vacancy's energy by 0.11 eV, which is included. A learned potential (PET-OMat) gave DFT its first guess. It also pushed the atoms around this vacancy to look for other minima, and the lowest that it reached in that way led DFT to the form that counts. Such a search can miss a still lower one. Also relaxed: the same site from its first guess, 0.52 eV higher (its largest move is Se's 0.16 Å). That comparison is only on the relaxation's coarser k-points.", "The remaining notes are on the crystal's structure and ground state.", "The ground state's bands, in r²SCAN+rVV10, touch or overlap only slightly, and that functional can close a real gap."]}, "run_times": {"this_property": ["The learned potential PET-OMat, relaxations of a supercell with a vacancy (47 atoms, 1 defect position): 24 s on 16 vCPUs (AMD EPYC).", "r²SCAN+rVV10 relaxation in a fixed cell, 3 runs (16 k-points): from 28 s (47 atoms, 5 steps) to 67 s (48 atoms, 6 steps) on 16 vCPUs, summing to 2.3 min.", "r²SCAN+rVV10 single point, 8 runs: from 9 s (6 atoms, 1,000 k-points) to 3.6 min (48 atoms, 5×5×5 k-mesh) on 16 vCPUs (Intel Xeon), summing to 12 min.", "r²SCAN+rVV10 single point (6 atoms, 128 k-points): 12 s on 4 vCPUs (Intel Xeon).", "Together these used 3.9 vCPU-hours.", "Its runs, timed or not, include those on the perfect crystal, but not any shared ones behind its element's energy."]}}